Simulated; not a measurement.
{"material": "amorphous Nd₀.₈Ti₀.₂O₁.₆ on Si", "family": "amorphous insulators on silicon, germanium and other cubic channels", "design": {"channel": "Si", "host": "Nd", "guest": "Ti", "share": 0.2, "nitrogen": 0}, "what": "one periodic stack of amorphous Nd₀.₈Ti₀.₂O₁.₆ and Si(001), with two interfaces", "formula": "Nd32Ti8O80Si88", "method": "A stack is periodic, with two abrupt interfaces on Si(001), and has no native oxide, interlayer, hydrogen or fixed charge. The insulator has just enough extra anions to take the electrons of the faces' cut bonds. The insulator was melted and quenched between the faces by the learned potential PET-MAD, with every mass set to 25 u, under restraints that keep the channel whole, its back bonds free of anions, the anions apart and the film unpolarised. Then r²SCAN relaxed it for up to about eight steps at one k-point, with the channel's inner planes held, and lined up the two sides by the potentials at their atoms. The insulator's edges are medians over 6 cells of the glass alone, which PET-MAD quenched and r²SCAN relaxed. They are from PBE0 with 1/ε∞ of exact exchange, in one snapshot of PET-MAD's zero-point and 300 K vibrations. The channel's edges are HSE06's at r²SCAN's lattice, with the valence edge raised as spin–orbit coupling raises r²SCAN's. The code is our DFT code, but for the channel's lattice and spin–orbit shift and the glass's ε∞, which are VASP's.", "check_against_measurements": {"summary": "This method failed its check, against internal photoemission from one group on 12 channels and photoemission from seven groups on silicon. Between channels, a change in the insulator's conduction edge over the channel's valence edge was 0.68 eV off (root mean square), where 0.5 was allowed and predicting no change gives 0.70. A change of insulator was 0.69 eV off for electrons, against 0.64, and 0.87 for holes, against 0.92. Without silica, both were about twice as far off as predicting no change. Against internal photoemission, the conduction edges of insulators other than silica lay 0.5 eV too low on silicon, on average, and 0.5 eV too high on germanium. Barriers for holes were 0.7 eV too high on average, and Al₂O₃'s and HfO₂'s on silicon 0.9 to 2.3 eV too high. Nine of the alloy channels weren't compared, SiGe among them. The channel's gap, which the barrier for electrons subtracts, is unchecked, as are the density, the permittivity and the bonds.", "properties": {}}, "known_limit": "Where our DFT code holds a lanthanide's 4f shell in the core, it uses pslibrary's PAW files with an added f projector. That projector was set by agreement with VASP, so a repeat in VASP isn't wholly independent.", "caveats": ["The potential feels no long-range field, and it sets where the ions near the interface end up, and so the interface's dipole. Melting eight pairs again in r²SCAN moved their mean barriers by up to 0.7 eV, and the standard errors leave that out.", "A stack has a gap if r²SCAN gives it over 0.3 eV at its one k-point. The others are averaged in, and the mean is unsound if they are the majority.", "The learned potential treated Nd as La. DFT has Nd with its 4f shell in the core, so the edges leave out any 4f levels.", "By our own rule, a cell is partly crystallised if its cations' strongest Bragg peak is over half a perfect crystal's. Glassy ones have 0.15 to 0.4 of it, and some lie between.", "The hybrid's gaps of these glasses can miss those of real films by about 2 eV either way. Silica's is 9.9 eV against a measured 8.9 (Afanas'ev and Stesmans, 2000)."], "this_stack": {"electron_barrier_ev": 1.822, "hole_barrier_ev": 2.221, "r2scan_gap_at_one_k_point_ev": 1.084}, "mean_of_all_stacks": {"electron_barrier_ev": 1.681, "hole_barrier_ev": 2.363, "percent_with_a_gap": 100.0}, "partly_crystallised": false, "strongest_bragg_peak_of_the_cations": 0.226, "mean_atom_of_the_channel_faces": {"bonds_to_insulator_anions": 2.0, "bonds_to_insulator_cations": 0.0, "bonds_along_the_face": 0.0, "share_with_under_four_bonds": 0.0}, "largest_force_left_ev_angstrom": 0.211, "quench_ps": 13.8, "structure_from_learned_potential": {"lattice_angstrom": [[10.88, 0.0, 0.0], [0.0, 10.88, 0.0], [0.0, 0.0, 31.701]], "sites_fractional": [["Si", 0.9855, 0.9766, 0.4305], ["Si", 0.274, 0.2733, 0.4338], ["Si", 0.0202, 0.5205, 0.4319], ["Si", 0.2347, 0.7349, 0.4254], ["Si", 0.5271, 0.0302, 0.4305], ["Si", 0.7393, 0.2295, 0.4253], ["Si", 0.4839, 0.4774, 0.4298], ["Si", 0.7731, 0.7714, 0.4314], ["Si", 0.1261, 0.3732, 0.3899], ["Si", 0.3789, 0.132, 0.3885], ["Si", 0.1251, 0.8768, 0.3854], ["Si", 0.3792, 0.6221, 0.3862], ["Si", 0.6232, 0.3707, 0.3858], ["Si", 0.8775, 0.1154, 0.3855], ["Si", 0.6277, 0.8779, 0.3887], ["Si", 0.8744, 0.624, 0.3886], ["Si", 0.0013, 0.2496, 0.345], ["Si", 0.2534, 0.004, 0.3447], ["Si", 0.9987, 0.7489, 0.3435], ["Si", 0.2485, 0.498, 0.3441], ["Si", 0.4993, 0.2497, 0.3424], ["Si", 0.7495, 0.9974, 0.3426], ["Si", 0.5024, 0.7518, 0.3445], ["Si", 0.7494, 0.5001, 0.3445], ["Si", 0.125, 0.125, 0.3003], ["Si", 0.375, 0.375, 0.3003], ["Si", 0.125, 0.625, 0.3003], ["Si", 0.375, 0.875, 0.3003], ["Si", 0.625, 0.125, 0.3003], ["Si", 0.875, 0.375, 0.3003], ["Si", 0.625, 0.625, 0.3003], ["Si", 0.875, 0.875, 0.3003], ["Si", 0.0, 0.0, 0.2574], ["Si", 0.25, 0.25, 0.2574], ["Si", 0.0, 0.5, 0.2574], ["Si", 0.25, 0.75, 0.2574], ["Si", 0.5, 0.0, 0.2574], ["Si", 0.75, 0.25, 0.2574], ["Si", 0.5, 0.5, 0.2574], ["Si", 0.75, 0.75, 0.2574], ["Si", 0.125, 0.375, 0.2145], ["Si", 0.375, 0.125, 0.2145], ["Si", 0.125, 0.875, 0.2145], ["Si", 0.375, 0.625, 0.2145], ["Si", 0.625, 0.375, 0.2145], ["Si", 0.875, 0.125, 0.2145], ["Si", 0.625, 0.875, 0.2145], ["Si", 0.875, 0.625, 0.2145], ["Si", 0.0, 0.25, 0.1716], ["Si", 0.25, 0.0, 0.1716], ["Si", 0.0, 0.75, 0.1716], ["Si", 0.25, 0.5, 0.1716], ["Si", 0.5, 0.25, 0.1716], ["Si", 0.75, 0.0, 0.1716], ["Si", 0.5, 0.75, 0.1716], ["Si", 0.75, 0.5, 0.1716], ["Si", 0.125, 0.125, 0.1287], ["Si", 0.375, 0.375, 0.1287], ["Si", 0.125, 0.625, 0.1287], ["Si", 0.375, 0.875, 0.1287], ["Si", 0.625, 0.125, 0.1287], ["Si", 0.875, 0.375, 0.1287], ["Si", 0.625, 0.625, 0.1287], ["Si", 0.875, 0.875, 0.1287], ["Si", 0.0002, 0.998, 0.0848], ["Si", 0.2517, 0.2477, 0.0854], ["Si", 0.001, 0.4984, 0.0875], ["Si", 0.248, 0.7504, 0.0853], ["Si", 0.5013, 0.9963, 0.0861], ["Si", 0.7487, 0.2492, 0.0859], ["Si", 0.4998, 0.4986, 0.0847], ["Si", 0.7489, 0.7496, 0.0853], ["Si", 0.1239, 0.3733, 0.0445], ["Si", 0.3733, 0.1166, 0.0431], ["Si", 0.1194, 0.8702, 0.0402], ["Si", 0.3721, 0.6229, 0.0425], ["Si", 0.6209, 0.369, 0.0415], ["Si", 0.8698, 0.1198, 0.0431], ["Si", 0.6216, 0.8693, 0.0416], ["Si", 0.873, 0.6185, 0.045], ["Si", 0.9823, 0.2629, 0.0039], ["Si", 0.2682, 0.9751, 0.9993], ["Si", 0.0067, 0.7209, 1.0], ["Si", 0.227, 0.5154, 0.0013], ["Si", 0.5134, 0.2203, 0.0002], ["Si", 0.7282, 0.0112, 0.9997], ["Si", 0.4796, 0.7606, 0.9987], ["Si", 0.7695, 0.4767, 0.002], ["Nd", 0.2626, 0.0324, 0.5142], ["Nd", 0.7454, 0.9772, 0.6406], ["Nd", 0.224, 0.2412, 0.9154], ["O", 0.2236, 0.0174, 0.9526], ["O", 0.0632, 0.2608, 0.6913], ["Nd", 0.1789, 0.6075, 0.5172], ["Ti", 0.9119, 0.5037, 0.8151], ["O", 0.8964, 0.5674, 0.8761], ["Nd", 0.8854, 0.8278, 0.5324], ["O", 0.9166, 0.1578, 0.7536], ["O", 0.2609, 0.3215, 0.6378], ["O", 0.2547, 0.4359, 0.7431], ["O", 0.3084, 0.8536, 0.6054], ["O", 0.135, 0.81, 0.6895], ["Ti", 0.724, 0.6456, 0.5992], ["O", 0.2909, 0.0176, 0.7562], ["O", 0.5126, 0.9464, 0.6456], ["O", 0.7252, 0.7297, 0.4781], ["O", 0.7724, 0.5716, 0.798], ["O", 0.8836, 0.8693, 0.4455], ["O", 0.3734, 0.8678, 0.9862], ["Ti", 0.225, 0.0474, 0.8076], ["O", 0.9486, 0.0164, 0.653], ["O", 0.503, 0.7279, 0.7346], ["O", 0.12, 0.6209, 0.9871], ["O", 0.6344, 0.1322, 0.4471], ["O", 0.781, 0.2792, 0.6887], ["O", 0.0834, 0.7595, 0.5494], ["O", 0.4436, 0.5287, 0.7973], ["O", 0.1303, 0.6286, 0.4393], ["O", 0.5952, 0.5913, 0.8717], ["Nd", 0.4278, 0.5397, 0.7178], ["Nd", 0.1049, 0.1218, 0.6267], ["O", 0.1099, 0.0925, 0.5561], ["Ti", 0.1234, 0.4144, 0.6251], ["O", 0.1219, 0.8173, 0.8959], ["Nd", 0.1033, 0.5998, 0.7294], ["Nd", 0.7535, 0.4838, 0.5042], ["O", 0.8585, 0.3531, 0.8326], ["Nd", 0.332, 0.8419, 0.905], ["O", 0.5445, 0.8888, 0.5527], ["Nd", 0.4976, 0.7501, 0.4948], ["O", 0.3052, 0.9218, 0.8378], ["O", 0.0387, 0.0249, 0.4748], ["Nd", 0.9312, 0.1424, 0.828], ["O", 0.4569, 0.2609, 0.9553], ["Nd", 0.3398, 0.8709, 0.7004], ["O", 0.7848, 0.8859, 0.7062], ["O", 0.6474, 0.1605, 0.6091], ["O", 0.7784, 0.5666, 0.6433], ["Nd", 0.9537, 0.1937, 0.5185], ["O", 0.6578, 0.8166, 0.7946], ["O", 0.9602, 0.7472, 0.7583], ["Nd", 0.6459, 0.1249, 0.9038], ["Nd", 0.2687, 0.2222, 0.724], ["Nd", 0.7349, 0.7088, 0.91], ["O", 0.5466, 0.3896, 0.6563], ["Nd", 0.0991, 0.7828, 0.8194], ["O", 0.7286, 0.5244, 0.9556], ["Nd", 0.4471, 0.7366, 0.8082], ["O", 0.6101, 0.4196, 0.7433], ["O", 0.5514, 0.5369, 0.4704], ["O", 0.4753, 0.9792, 0.4752], ["O", 0.0753, 0.5653, 0.8163], ["O", 0.82, 0.0336, 0.5384], ["Nd", 0.1052, 0.5953, 0.9067], ["Nd", 0.9937, 0.9796, 0.9238], ["Nd", 0.4381, 0.1636, 0.6297], ["O", 0.8341, 0.6192, 0.553], ["O", 0.5189, 0.7068, 0.953], ["Nd", 0.7667, 0.3553, 0.6126], ["O", 0.3251, 0.6334, 0.6615], ["Ti", 0.7054, 0.9144, 0.8371], ["O", 0.8509, 0.8742, 0.8638], ["O", 0.0371, 0.2116, 0.9601], ["O", 0.2262, 0.2131, 0.477], ["Nd", 0.2586, 0.4356, 0.8207], ["O", 0.7733, 0.9614, 0.9544], ["O", 0.3733, 0.3842, 0.4462], ["O", 0.4123, 0.1305, 0.5585], ["O", 0.0956, 0.3881, 0.8883], ["O", 0.9844, 0.493, 0.4807], ["O", 0.7843, 0.8115, 0.5988], ["O", 0.6241, 0.1199, 0.9864], ["O", 0.1081, 0.0962, 0.8726], ["Ti", 0.9274, 0.2919, 0.722], ["O", 0.2839, 0.779, 0.4718], ["Nd", 0.7369, 0.7093, 0.7375], ["O", 0.2294, 0.2162, 0.8017], ["Nd", 0.9822, 0.9414, 0.7221], ["O", 0.0655, 0.5342, 0.6594], ["O", 0.8156, 0.2935, 0.4625], ["Nd", 0.4278, 0.5257, 0.6013], ["O", 0.6541, 0.3313, 0.8927], ["O", 0.271, 0.4664, 0.9555], ["O", 0.588, 0.8898, 0.8777], ["O", 0.9443, 0.7517, 0.955], ["O", 0.3824, 0.6446, 0.5423], ["Nd", 0.6211, 0.4306, 0.8225], ["Nd", 0.6197, 0.1079, 0.5346], ["O", 0.71, 0.0796, 0.831], ["Ti", 0.6135, 0.3108, 0.7018], ["O", 0.2975, 0.6513, 0.8736], ["Nd", 0.8703, 0.3662, 0.9092], ["O", 0.1916, 0.5191, 0.5857], ["O", 0.4916, 0.2003, 0.7087], ["O", 0.8776, 0.3707, 0.9898], ["O", 0.0703, 0.9864, 0.7951], ["O", 0.5526, 0.6981, 0.6162], ["O", 0.3779, 0.3573, 0.8748], ["O", 0.2736, 0.0677, 0.6698], ["O", 0.2547, 0.722, 0.7701], ["O", 0.7735, 0.2976, 0.5436], ["Nd", 0.4877, 0.4722, 0.9227], ["O", 0.9527, 0.4314, 0.7548], ["Nd", 0.1451, 0.7204, 0.6226], ["Ti", 0.4733, 0.8427, 0.6022], ["O", 0.0039, 0.3167, 0.6013], ["O", 0.8519, 0.1529, 0.8991], ["O", 0.6337, 0.5026, 0.5735]]}, "structure_after_r2scan": {"lattice_angstrom": [[10.88, 0.0, 0.0], [0.0, 10.88, 0.0], [0.0, 0.0, 31.701]], "sites_fractional": [["Si", 0.9857, 0.9823, 0.4307], ["Si", 0.2765, 0.2814, 0.4324], ["Si", 0.0196, 0.5283, 0.4326], ["Si", 0.2382, 0.7362, 0.4244], ["Si", 0.5257, 0.0368, 0.4316], ["Si", 0.7394, 0.2344, 0.4258], ["Si", 0.487, 0.4857, 0.4293], ["Si", 0.7715, 0.7791, 0.4319], ["Si", 0.1239, 0.3788, 0.3903], ["Si", 0.3791, 0.1358, 0.3883], ["Si", 0.1262, 0.8803, 0.386], ["Si", 0.38, 0.6243, 0.3847], ["Si", 0.6245, 0.375, 0.3857], ["Si", 0.8764, 0.119, 0.3857], ["Si", 0.6268, 0.8844, 0.3891], ["Si", 0.8731, 0.6295, 0.3891], ["Si", 0.0021, 0.2513, 0.345], ["Si", 0.2546, 0.0054, 0.3445], ["Si", 1.0, 0.7513, 0.3437], ["Si", 0.2486, 0.4988, 0.3436], ["Si", 0.5011, 0.252, 0.3423], ["Si", 0.7506, 0.9997, 0.3424], ["Si", 0.5043, 0.7545, 0.3442], ["Si", 0.7515, 0.5023, 0.3444], ["Si", 0.125, 0.125, 0.3003], ["Si", 0.375, 0.375, 0.3003], ["Si", 0.125, 0.625, 0.3003], ["Si", 0.375, 0.875, 0.3003], ["Si", 0.625, 0.125, 0.3003], ["Si", 0.875, 0.375, 0.3003], ["Si", 0.625, 0.625, 0.3003], ["Si", 0.875, 0.875, 0.3003], ["Si", 0.0, 0.0, 0.2574], ["Si", 0.25, 0.25, 0.2574], ["Si", 0.0, 0.5, 0.2574], ["Si", 0.25, 0.75, 0.2574], ["Si", 0.5, 0.0, 0.2574], ["Si", 0.75, 0.25, 0.2574], ["Si", 0.5, 0.5, 0.2574], ["Si", 0.75, 0.75, 0.2574], ["Si", 0.125, 0.375, 0.2145], ["Si", 0.375, 0.125, 0.2145], ["Si", 0.125, 0.875, 0.2145], ["Si", 0.375, 0.625, 0.2145], ["Si", 0.625, 0.375, 0.2145], ["Si", 0.875, 0.125, 0.2145], ["Si", 0.625, 0.875, 0.2145], ["Si", 0.875, 0.625, 0.2145], ["Si", 0.0, 0.25, 0.1716], ["Si", 0.25, 0.0, 0.1716], ["Si", 0.0, 0.75, 0.1716], ["Si", 0.25, 0.5, 0.1716], ["Si", 0.5, 0.25, 0.1716], ["Si", 0.75, 0.0, 0.1716], ["Si", 0.5, 0.75, 0.1716], ["Si", 0.75, 0.5, 0.1716], ["Si", 0.125, 0.125, 0.1287], ["Si", 0.375, 0.375, 0.1287], ["Si", 0.125, 0.625, 0.1287], ["Si", 0.375, 0.875, 0.1287], ["Si", 0.625, 0.125, 0.1287], ["Si", 0.875, 0.375, 0.1287], ["Si", 0.625, 0.625, 0.1287], ["Si", 0.875, 0.875, 0.1287], ["Si", 0.002, 0.9968, 0.0845], ["Si", 0.2523, 0.2471, 0.0844], ["Si", 0.002, 0.4974, 0.0871], ["Si", 0.2481, 0.7507, 0.0853], ["Si", 0.5004, 0.9976, 0.0855], ["Si", 0.7494, 0.2489, 0.0859], ["Si", 0.4998, 0.4992, 0.0843], ["Si", 0.7493, 0.7491, 0.0847], ["Si", 0.1252, 0.3743, 0.0433], ["Si", 0.3733, 0.1163, 0.0404], ["Si", 0.1216, 0.8687, 0.0389], ["Si", 0.3719, 0.6259, 0.0424], ["Si", 0.6213, 0.3681, 0.0408], ["Si", 0.8732, 0.1214, 0.0434], ["Si", 0.6213, 0.8715, 0.0411], ["Si", 0.8749, 0.6171, 0.044], ["Si", 0.9855, 0.2614, 0.0024], ["Si", 0.2694, 0.9716, 0.9962], ["Si", 0.0123, 0.716, 0.9984], ["Si", 0.2313, 0.5158, 0.0003], ["Si", 0.5185, 0.2182, 0.9979], ["Si", 0.734, 0.0121, 0.0001], ["Si", 0.4797, 0.7621, 0.9977], ["Si", 0.7734, 0.4715, 0.0014], ["Nd", 0.2726, 0.0644, 0.5189], ["Nd", 0.7487, 0.983, 0.6404], ["Nd", 0.2176, 0.2725, 0.9131], ["O", 0.2193, 0.0171, 0.95], ["O", 0.0606, 0.2809, 0.6926], ["Nd", 0.1775, 0.6302, 0.5176], ["Ti", 0.9087, 0.5211, 0.8123], ["O", 0.8852, 0.5859, 0.8779], ["Nd", 0.8817, 0.8329, 0.5324], ["O", 0.903, 0.1814, 0.7533], ["O", 0.2597, 0.3396, 0.6364], ["O", 0.2418, 0.4617, 0.744], ["O", 0.3093, 0.8688, 0.6145], ["O", 0.1235, 0.8261, 0.6877], ["Ti", 0.722, 0.6519, 0.5967], ["O", 0.2409, 0.0419, 0.7514], ["O", 0.5175, 0.9659, 0.6472], ["O", 0.7196, 0.7432, 0.4787], ["O", 0.7675, 0.5921, 0.7975], ["O", 0.8871, 0.8719, 0.4458], ["O", 0.3738, 0.8652, 0.9802], ["Ti", 0.1966, 0.0795, 0.8075], ["O", 0.9458, 0.0381, 0.6552], ["O", 0.4875, 0.7689, 0.7335], ["O", 0.1246, 0.6174, 0.9825], ["O", 0.6336, 0.1386, 0.448], ["O", 0.7736, 0.3141, 0.689], ["O", 0.0797, 0.7771, 0.551], ["O", 0.4404, 0.5553, 0.7978], ["O", 0.1335, 0.632, 0.4398], ["O", 0.596, 0.6062, 0.8752], ["Nd", 0.4059, 0.5787, 0.7205], ["Nd", 0.1024, 0.1447, 0.6291], ["O", 0.1107, 0.1129, 0.5585], ["Ti", 0.1217, 0.4322, 0.6241], ["O", 0.0991, 0.8478, 0.8884], ["Nd", 0.0887, 0.6172, 0.7273], ["Nd", 0.7499, 0.4896, 0.5047], ["O", 0.8586, 0.3708, 0.8314], ["Nd", 0.3128, 0.88, 0.8981], ["O", 0.5309, 0.9062, 0.5542], ["Nd", 0.4966, 0.7645, 0.498], ["O", 0.2896, 0.9471, 0.8299], ["O", 0.0363, 0.0382, 0.4741], ["Nd", 0.9069, 0.1573, 0.8267], ["O", 0.4729, 0.2574, 0.9509], ["Nd", 0.3231, 0.9019, 0.6975], ["O", 0.7786, 0.8946, 0.7055], ["O", 0.656, 0.1642, 0.6098], ["O", 0.7805, 0.5678, 0.6385], ["Nd", 0.9474, 0.1918, 0.5193], ["O", 0.6349, 0.8307, 0.7994], ["O", 0.9564, 0.7615, 0.7587], ["Nd", 0.6413, 0.1462, 0.9041], ["Nd", 0.2601, 0.2492, 0.7241], ["Nd", 0.7395, 0.7157, 0.9148], ["O", 0.552, 0.3948, 0.6455], ["Nd", 0.1037, 0.8036, 0.8138], ["O", 0.732, 0.5184, 0.9547], ["Nd", 0.4272, 0.7647, 0.8062], ["O", 0.6058, 0.4979, 0.7304], ["O", 0.5546, 0.548, 0.4695], ["O", 0.4699, 0.9866, 0.4759], ["O", 0.0691, 0.5867, 0.8198], ["O", 0.8176, 0.0372, 0.5364], ["Nd", 0.0858, 0.6284, 0.9018], ["Nd", 0.9881, 0.004, 0.922], ["Nd", 0.4457, 0.1867, 0.6321], ["O", 0.8321, 0.629, 0.5504], ["O", 0.5361, 0.6971, 0.9564], ["Nd", 0.7634, 0.3637, 0.6108], ["O", 0.3234, 0.6394, 0.6574], ["Ti", 0.6737, 0.9305, 0.8426], ["O", 0.8095, 0.8825, 0.871], ["O", 0.0449, 0.2059, 0.9598], ["O", 0.2298, 0.2234, 0.4761], ["Nd", 0.2571, 0.4659, 0.819], ["O", 0.7887, 0.9599, 0.9565], ["O", 0.3783, 0.3895, 0.4448], ["O", 0.4159, 0.1557, 0.561], ["O", 0.083, 0.4153, 0.8949], ["O", 0.9801, 0.506, 0.4813], ["O", 0.7803, 0.8217, 0.5969], ["O", 0.6311, 0.1191, 0.9842], ["O", 0.1076, 0.1259, 0.867], ["Ti", 0.9213, 0.3128, 0.7215], ["O", 0.2928, 0.7781, 0.4701], ["Nd", 0.7103, 0.7311, 0.7412], ["O", 0.2272, 0.2455, 0.7998], ["Nd", 0.9738, 0.9534, 0.7227], ["O", 0.0665, 0.5539, 0.6585], ["O", 0.8174, 0.3011, 0.4621], ["Nd", 0.4231, 0.5398, 0.6008], ["O", 0.6478, 0.3484, 0.8881], ["O", 0.2913, 0.4585, 0.9582], ["O", 0.5421, 0.9345, 0.8794], ["O", 0.9498, 0.7464, 0.953], ["O", 0.3762, 0.6594, 0.5429], ["Nd", 0.6168, 0.4662, 0.825], ["Nd", 0.6232, 0.1209, 0.5379], ["O", 0.7007, 0.0927, 0.8324], ["Ti", 0.6083, 0.3624, 0.6984], ["O", 0.2794, 0.6925, 0.8649], ["Nd", 0.8659, 0.3851, 0.9072], ["O", 0.1873, 0.5336, 0.5833], ["O", 0.4797, 0.2638, 0.7123], ["O", 0.8799, 0.3664, 0.9868], ["O", 0.0407, 0.0063, 0.7967], ["O", 0.5518, 0.709, 0.6157], ["O", 0.369, 0.3852, 0.8746], ["O", 0.2799, 0.0971, 0.6679], ["O", 0.2497, 0.73, 0.764], ["O", 0.765, 0.3014, 0.5419], ["Nd", 0.4963, 0.4763, 0.9243], ["O", 0.9479, 0.4554, 0.7545], ["Nd", 0.1481, 0.7322, 0.6222], ["Ti", 0.4739, 0.8578, 0.6058], ["O", 0.9974, 0.3318, 0.6041], ["O", 0.8492, 0.1691, 0.8995], ["O", 0.6317, 0.5153, 0.5696]]}, "definitions": "The barrier for holes is the channel's valence edge less the insulator's, and that for electrons is the insulator's conduction edge less the channel's. By our own rule, the glass's valence edge passes over one filled level for every 20 anions, which in oxides usually puts it 0.2 to 0.7 eV under the highest, and with nitrogen can put it further. Its conduction edge passes over up to as many empty levels that are spread over fewer than ten atoms.", "run_times": ["r²SCAN and HSE06 on the channel's crystal in our DFT code (8 atoms): 26 s on 16 vCPUs (Intel Xeon).", "melt, quench and vibrations of the glass with PET-MAD, 6 runs (91 atoms): 1,977 to 2,054 s each on 4 vCPUs (AMD EPYC).", "r²SCAN relaxation of the glass in our DFT code, 6 runs (91 atoms): 174 to 1,170 s each on 16 vCPUs (AMD EPYC, Intel Xeon).", "levels of the glass in our DFT code, once with HSE06 and twice with dielectric-dependent PBE0, 6 runs (91 atoms): 289 to 610 s each on 16 vCPUs (AMD EPYC, Intel Xeon).", "melt and quench of the insulator on the channel with PET-MAD, 10 runs (208 atoms): 510 to 1,373 s each on 16 vCPUs (AMD EPYC, Intel Xeon).", "r²SCAN relaxation of the stack in our DFT code, 10 runs (208 atoms): 212 to 313 s each on 16 vCPUs (AMD EPYC, Intel Xeon)."]}